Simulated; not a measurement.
{"conductor": "Rh (fcc)", "boundary": "Σ3 (111)[1-10] symmetric tilt boundary (the coherent twin)", "disorientation_deg": 60.0, "guest": "Si", "series": ["The resistance that guests add to the Σ3 (111)[1-10] symmetric tilt boundary of Rh (fcc)", "The resistance that Si adds to conductors' grain boundaries"], "method": "Landauer transmission at zero bias between two semi-infinite perfect crystals, from plane-wave PAW DFT in our DFT code, in r²SCAN, PBEsol and LAK (the meta-GGA of Lebeda, Aschebrock and Kümmel), all on one structure. The junction's potential comes from a slab of 69 atoms, with about 15 Å or more of each crystal, k-points that span 38 Å or more, a Gaussian smearing of 0.1 eV and no search for lower electronic states. Each crystal's potential comes from a bulk run of its own. The plane waves fade out smoothly around 450 eV in r²SCAN, 360 eV in PBEsol and 570 eV in LAK. The conductance per area, G, is averaged over the electrons' energies at 300 K, with the atoms at rest, and is summed over 780 inequivalent k-points in r²SCAN, which the program refined. With G₁ and G₂ the perfect crystals' ballistic conductances, the specific resistance is 1/G − (1/G₁ + 1/G₂)/2, a formula that takes the arriving electrons' directions to be randomised. 1 fΩ m² is 10⁻¹⁵ Ω m². Those sizes and methods are of the cell with 5.33 guests per nm². The clean boundary has the same cutoffs, in its own repeat.", "structure_found_by": "The clean boundary is flat, ordered and at 0 K. 3,485 trials on interatomic potentials, ranked by the learned potential PET-MAD, proposed its forms. r²SCAN relaxed the best in a periodic bicrystal, whose boundaries are about 13 Å apart, and this is the lowest that ended soundly, or the simplest that ties with it. It was then set between two perfect crystals at r²SCAN's lattice, which were held at the offset of that bicrystal's grains, and r²SCAN relaxed the 20 Å between them again, in a slab with about 7 Å or more of each. At 1.33 guests per nm², a learned potential proposed the guest's sites, r²SCAN relaxed 3 of them, and the lowest sound one was taken. Each denser cell starts from that site in a smaller repeat, with no new search, so it needn't be the lowest form at its coverage, and whether it would form wasn't calculated. Every cell was relaxed as a bicrystal with guests at one of its two boundaries, whose grains could part and slide, and then between perfect crystals as the clean one was. The guests are an ordered array, and not a random one. The dilute guest had no moment over 0.1 μB, so no cell has spin.", "tests": "On 15 ordered grain boundaries in 11 conductors, 25 Å of each crystal in the slab changed the resistance by at most 0.5%. Relaxing a region about 10 Å thicker around each of those boundaries changed its resistance by at most 2%. As a second code, SIESTA with TBtrans repeated 200 of our smaller ordered boundaries in PBEsol, on the same structures and by the same formula. Of those, 95 had a guest, and 183 were drawn at random. It gave no result on 2 more. Our DFT code's whole resistance differed from SIESTA's by a median 1.3%, and by at most 20%. In seven null tests, in which the guest was the host's own atom in a shaken supercell, the resistance came within 1.5% of the clean boundary's, and our margin for a real change is twice that. Without the refined run, what the guests add in the main method moved by a median 0.2% of the clean boundary's resistance, and by at most 3%, in 51 cells of 19 cases. A null test at copper's coherent twin was then 3.6% off, so without that run the margin is 7% at a boundary that reflects under a tenth.", "lab_check": "We found no usable measurement of what a known amount of an impurity adds to a boundary's resistance. On elemental metals' clean boundaries this method missed its lab check, as in earlier studies, since real polycrystals resisted up to several times as much.", "the_dilute_site": {"about": "In r²SCAN, PBEsol and RPBE, on r²SCAN's structures, scaled to each method's lattice, at a fixed length and at 0 K. A negative energy favours the boundary over the guest's lowest site in the bulk. In 20 tests, twice the area moved such an energy by about 0.04 eV on average (3 to 6% of the mean size), and by 0.2 eV at most. The lab check above isn't of these energies.", "sort": "in place of Rh", "distance_from_the_boundary's_plane_A": 2.19, "segregation_energy_eV": {"r²SCAN": -0.07, "PBEsol": -0.07, "RPBE": -0.06}}, "by_coverage": [{"guests_per_nm2": 1.33, "guests'_spacing_along_their_rows_and_between_those_A": [9.3, 8.1], "doubts": ["Some of these results are doubtful; see the notes after them."], "results": {"r²SCAN": {"specific_resistance_fOhm_m2": 0.161, "conductance_per_fOhm_m2": 1.632, "perfect_crystal's_ballistic_conductance_per_fOhm_m2": 2.21, "percent_of_channels_reflected": 26.3, "program's_estimate_of_the_k_sum's_error_in_the_conductance_percent": 0.7}, "PBEsol": {"specific_resistance_fOhm_m2": 0.164, "conductance_per_fOhm_m2": 1.617, "perfect_crystal's_ballistic_conductance_per_fOhm_m2": 2.2, "percent_of_channels_reflected": 26.5, "program's_estimate_of_the_k_sum's_error_in_the_conductance_percent": 0.7}, "LAK": {"specific_resistance_fOhm_m2": 0.156, "conductance_per_fOhm_m2": 1.659, "perfect_crystal's_ballistic_conductance_per_fOhm_m2": 2.24, "percent_of_channels_reflected": 25.8, "program's_estimate_of_the_k_sum's_error_in_the_conductance_percent": 0.7}}, "clean_boundary's_specific_resistance_fOhm_m2": {"r²SCAN": 0.0737, "PBEsol": 0.0779, "LAK": 0.0672}, "added_resistance_fOhm_m2": {"r²SCAN": 0.0872, "PBEsol": 0.0862, "LAK": 0.0886}, "added_as_percent_of_the_clean": {"r²SCAN": 118, "PBEsol": 111, "LAK": 132}, "agreement": "All 3 methods with a value have it raise the resistance, by 111% to 132%.", "in_r²SCAN": {"guest's_neighbours_within_1.25_times_its_shortest_bonds_A": {"Rh": [2.65, 2.65, 2.65, 2.65, 2.65, 2.65, 2.65, 2.65, 2.65, 2.67, 2.67, 2.67]}, "widening_over_the_clean_boundary_A": -0.01, "grains'_slide_from_the_start_A": 0.0, "largest_change_in_a_distance_under_3.5_A_from_the_start_A": 0.01, "guest's_Bader_charge_e": 0.68}, "notes_on_the_results": {"doubts": ["In r²SCAN and PBEsol and LAK this cell or the clean one lacks the second, refined self-consistent run, so their difference is less sure."]}}, {"guests_per_nm2": 3.2, "guests'_spacing_along_their_rows_and_between_those_A": [4.7, 6.7], "doubts": ["Some of these results are doubtful; see the notes after them."], "results": {"r²SCAN": {"specific_resistance_fOhm_m2": 0.307, "conductance_per_fOhm_m2": 1.317, "perfect_crystal's_ballistic_conductance_per_fOhm_m2": 2.21, "percent_of_channels_reflected": 40.4, "program's_estimate_of_the_k_sum's_error_in_the_conductance_percent": 0.7}, "PBEsol": {"specific_resistance_fOhm_m2": 0.309, "conductance_per_fOhm_m2": 1.309, "perfect_crystal's_ballistic_conductance_per_fOhm_m2": 2.2, "percent_of_channels_reflected": 40.5, "program's_estimate_of_the_k_sum's_error_in_the_conductance_percent": 0.7}, "LAK": {"specific_resistance_fOhm_m2": 0.304, "conductance_per_fOhm_m2": 1.33, "perfect_crystal's_ballistic_conductance_per_fOhm_m2": 2.24, "percent_of_channels_reflected": 40.5, "program's_estimate_of_the_k_sum's_error_in_the_conductance_percent": 0.7}}, "clean_boundary's_specific_resistance_fOhm_m2": {"r²SCAN": 0.0737, "PBEsol": 0.0779, "LAK": 0.0672}, "added_resistance_fOhm_m2": {"r²SCAN": 0.233, "PBEsol": 0.232, "LAK": 0.237}, "added_as_percent_of_the_clean": {"r²SCAN": 317, "PBEsol": 297, "LAK": 353}, "agreement": "All 3 methods with a value have it raise the resistance, by 297% to 353%.", "in_r²SCAN": {"guest's_neighbours_within_1.25_times_its_shortest_bonds_A": {"Rh": [2.63, 2.64, 2.64, 2.65, 2.65, 2.66, 2.67, 2.67, 2.68, 2.68, 2.68, 2.68]}, "widening_over_the_clean_boundary_A": -0.03, "grains'_slide_from_the_start_A": 0.0, "largest_change_in_a_distance_under_3.5_A_from_the_start_A": 0.05, "guest's_Bader_charge_e": 0.65}, "notes_on_the_results": {"doubts": ["In r²SCAN and PBEsol and LAK this cell or the clean one lacks the second, refined self-consistent run, so their difference is less sure."]}}, {"guests_per_nm2": 5.33, "guests'_spacing_along_their_rows_and_between_those_A": [4.7, 4.0], "doubts": ["Some of these results are doubtful; see the notes after them."], "results": {"r²SCAN": {"specific_resistance_fOhm_m2": 0.373, "conductance_per_fOhm_m2": 1.213, "perfect_crystal's_ballistic_conductance_per_fOhm_m2": 2.22, "percent_of_channels_reflected": 45.3, "program's_estimate_of_the_k_sum's_error_in_the_conductance_percent": 1.0}, "PBEsol": {"specific_resistance_fOhm_m2": 0.372, "conductance_per_fOhm_m2": 1.212, "perfect_crystal's_ballistic_conductance_per_fOhm_m2": 2.21, "percent_of_channels_reflected": 45.1, "program's_estimate_of_the_k_sum's_error_in_the_conductance_percent": 0.8}, "LAK": {"specific_resistance_fOhm_m2": 0.379, "conductance_per_fOhm_m2": 1.208, "perfect_crystal's_ballistic_conductance_per_fOhm_m2": 2.23, "percent_of_channels_reflected": 45.8, "program's_estimate_of_the_k_sum's_error_in_the_conductance_percent": 0.9}}, "clean_boundary's_specific_resistance_fOhm_m2": {"r²SCAN": 0.0737, "PBEsol": 0.0779, "LAK": 0.0672}, "added_resistance_fOhm_m2": {"r²SCAN": 0.3, "PBEsol": 0.294, "LAK": 0.312}, "added_as_percent_of_the_clean": {"r²SCAN": 407, "PBEsol": 378, "LAK": 464}, "agreement": "All 3 methods with a value have it raise the resistance, by 378% to 464%.", "in_r²SCAN": {"guest's_neighbours_within_1.25_times_its_shortest_bonds_A": {"Rh": [2.62, 2.62, 2.62, 2.64, 2.64, 2.64, 2.69, 2.69, 2.69, 2.69, 2.69, 2.69]}, "widening_over_the_clean_boundary_A": -0.08, "grains'_slide_from_the_start_A": 0.0, "largest_change_in_a_distance_under_3.5_A_from_the_start_A": 0.05, "guest's_Bader_charge_e": 0.65}, "notes_on_the_results": {"doubts": ["In r²SCAN and PBEsol and LAK this cell or the clean one lacks the second, refined self-consistent run, so their difference is less sure."]}}], "the_boundary": {"about": "In r²SCAN, for the clean boundary in the periodic bicrystal. A bond joins atoms within 3.24 Å. An atom is disturbed if its neighbours lie, as a root mean square, over a tenth of the shortest bond from their places in either grain. So small an energy is sensitive to the k-points. ", "lattice_constants_A": [3.801, 3.801, 3.801], "energy_J_m2": 0.133, "excess_volume_A3_per_A2": 0.0, "repeat's_area_A2": 6.3, "the_boundary's_plane_is": "a mirror", "disturbed_atoms_per_nm2": 16.0, "net_bonds_missing_per_nm2": 0.0, "shortest_distances_A": {"bicrystal": {"Rh–Rh": 2.68}, "bulk": {"Rh–Rh": 2.69}}}, "structure_at_5.33_guests_per_nm2": {"guest's_place_among_the_atoms_between_counted_from_0": 11, "repeat_in_the_plane_A": [[4.0312, 2.3274, 0.0], [-4.0312, 2.3274, 0.0]], "lower_crystal": {"fills_the_heights_below_A": 3.289, "vectors_A": [[1.3437, -2.3274, 0.0], [2.6874, 0.0, 0.0], [1.3437, -0.7758, 2.1943]], "atoms_A": [["Rh", 0.67, 3.493, 6.581]]}, "atoms_between_A": [["Rh", 3.357, 1.941, 4.381], ["Rh", -2.018, 1.941, 4.412], ["Rh", 0.67, 1.941, 4.381], ["Rh", 0.668, 3.491, 6.58], ["Rh", 2.014, 1.168, 6.58], ["Rh", -0.672, 1.164, 6.58], ["Rh", -0.691, 2.707, 8.799], ["Rh", -3.344, 2.707, 8.799], ["Rh", 2.014, 2.737, 8.799], ["Rh", 3.357, 1.941, 10.931], ["Rh", 0.67, 1.941, 10.931], ["Si", -2.018, 1.941, 10.947], ["Rh", 0.687, 3.502, 13.07], ["Rh", -2.018, 3.473, 13.07], ["Rh", -0.691, 1.175, 13.07], ["Rh", -2.018, 1.941, 15.283], ["Rh", 3.357, 1.941, 15.292], ["Rh", 0.67, 1.941, 15.292], ["Rh", -0.674, 2.717, 17.472], ["Rh", 0.67, 0.39, 17.472], ["Rh", 2.014, 2.716, 17.472], ["Rh", 0.671, 3.493, 19.666], ["Rh", 2.014, 1.164, 19.666], ["Rh", -0.675, 1.166, 19.666], ["Rh", 3.357, 1.941, 21.862], ["Rh", 0.67, 1.941, 21.862], ["Rh", -2.018, 1.941, 21.86]], "upper_crystal": {"fills_the_heights_above_A": 22.965, "vectors_A": [[-1.3437, 2.3274, 0.0], [-2.6874, 0.0, 0.0], [-1.3437, 0.7758, 2.1943]], "atoms_A": [["Rh", 0.67, 3.493, 19.673]]}}, "run_times": ["r²SCAN relaxation between two leads, in our DFT code, 2 runs (15 to 45 atoms): 10 to 95 s each on 16 vCPUs (AMD EPYC, Intel Xeon 6975P-C).", "r²SCAN relaxation of a bicrystal and its third vector, in our DFT code, 2 runs (144 atoms): 47 to 184 s each on 32 vCPUs (AMD EPYC 9755).", "r²SCAN relaxation between two leads, in our DFT code, 2 runs (75 to 180 atoms): 194 to 899 s each on 32 vCPUs (AMD EPYC 9755).", "r²SCAN transmission in our DFT code (276 atoms): 519 s on one H100.", "PBEsol transmission in our DFT code (276 atoms): 528 s on one H100.", "LAK transmission in our DFT code (276 atoms): 564 s on one H100.", "r²SCAN transmission in our DFT code, 2 runs (23 to 69 atoms): 173 to 1,326 s each on 16 vCPUs (AMD EPYC 9755, Intel Xeon 6975P-C).", "PBEsol transmission in our DFT code, 2 runs (23 to 69 atoms): 87 to 1,648 s each on 16 vCPUs (AMD EPYC, AMD EPYC 9755).", "LAK transmission in our DFT code, 2 runs (23 to 69 atoms): 253 to 1,601 s each on 16 vCPUs (Intel Xeon 6975P-C).", "r²SCAN relaxation of a bicrystal and its third vector, in our DFT code, 4 runs (36 to 60 atoms): 12 to 124 s each on 16 vCPUs (Intel Xeon, Intel Xeon 6975P-C).", "r²SCAN transmission in our DFT code (115 atoms): 2,301 s on 32 vCPUs (AMD EPYC 9755).", "PBEsol transmission in our DFT code (115 atoms): 902 s on 32 vCPUs (AMD EPYC).", "LAK transmission in our DFT code (115 atoms): 997 s on 32 vCPUs (AMD EPYC)."]}